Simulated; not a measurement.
{"formula": "K6O(AsO4)Cl", "space_group": "F-43m", "property": "effective masses", "method": {"name": "r²SCAN without spin–orbit coupling or phonons, as the bare bands' conductivity masses, averaged over each edge's carriers at 300 K", "program": "The DFT code and BoltzTraP2 26.3.1", "known_error": "We have no test on bands as narrow as its holes', whose masses depend strongly on the functional, and whose real carriers often hop as small polarons, while in our tests the electrons' masses of 12 semiconductors were 8% off HSE06's."}, "notes": ["The distance to the next band is the least at one k-point, among the states within 0.1 eV of the edge.", "Values are capped at 50 mₑ. A heavier mass is only rough, and the interpolation's noise can make it far too light.", "The remaining notes are on the crystal's structure and ground state.", "The gap in r²SCAN is typically 20 to 30% too narrow, by our tests."], "structure": {"cell": {"a": 10.681}, "sites": [["K", "24f", 0.2375, 0, 0], ["As", "4c", 0.25, 0.25, 0.25], ["O", "4a", 0, 0, 0], ["O", "16e", 0.3419, 0.3419, 0.3419], ["Cl", "4d", 0.75, 0.75, 0.75]], "relaxed_in": "r²SCAN", "starting_structure": "a calculated one, made by putting other elements into a structure from the Materials Project or the Crystallography Open Database and relaxing it with the learned potential PET-OMat"}, "values": {"electron_mass_mₑ": 0.5, "electron_density_of_states_mass_mₑ": 0.49, "effective_density_of_conduction_states_at_300_K_per_cm3": 8.7e+18, "conduction_bottom_at": "Γ", "distance_to_the_next_conduction_band_eV": 2.04, "hole_mass_mₑ": "over 50", "hole_density_of_states_mass_mₑ": "over 50", "valence_top_at": "L", "distance_to_the_next_valence_band_eV": 0.0}, "ground_state": {"method": "r²SCAN", "program": "dft", "energy_above_hull_meV_per_atom": 46, "magnetic_order": "none"}, "notes_on_the_results": {"notes": ["Holes, whose edge lies at L: 90 mₑ in all directions. Their density-of-states mass, with all bands and valleys, is 54 mₑ. Two bands meet at the edge, to within 5 meV."]}, "run_times": {"this_property": ["r²SCAN single point with band energies, 3 runs (13 atoms, 3×3×3 k-mesh): from 7 s (bands at 1 k-point) to 13 s (bands at 24 k-points) on 4 vCPUs (Intel Xeon), summing to 30 s.", "r²SCAN single point with band energies, 3 runs (13 atoms, 3×3×3 k-mesh): from 11 s (bands at 60 k-points) to 53 s (bands at 320 k-points) on 16 vCPUs (Intel Xeon), summing to 1.7 min.", "BoltzTraP2, band interpolation and Boltzmann transport (13 atoms, 4 bands, 60 irreducible k-points): 4 s on 4 vCPUs (AMD EPYC).", "Together these used 30 vCPU-minutes."]}}